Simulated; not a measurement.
{"material": "amorphous Ni₇₆Si₁₂W₁₂", "nominal_atomic_percent": {"Ni": 76.0, "Si": 12.0, "W": 12.0}, "how_its_cells_were_made": "The learned potential PET-MAD-S 1.6 cooled 6 melts of about 100 atoms (starting temperature 2100 to 2400 K) at 23 to 210 K/ps, with its pressure corrected to DFT's, to 45% of their starting temperature, and then to 300 K in a few ps. VASP, in r²SCAN at one k-point, with collinear spin from a ferromagnetic start, then relaxed each glass's atoms and volume at 0 K. So fast a quench leaves more disorder than a real glass has, and the composition may really crystallise or unmix.", "cell": "Number 2 of 6. One cell's values scatter about the glass's.", "atoms_in_the_cell": {"Ni": 76, "Si": 12, "W": 12}, "structure": {"method": "A learned potential's quench, relaxed in r²SCAN by VASP.", "cubic_cell_side_angstrom": 10.412, "positions_angstrom": {"Ni": [[7.69, 5.51, 7.82], [8.64, 7.71, 8.15], [8.83, 10.38, 1.46], [7.47, 4.33, 10.05], [10.13, 8.21, 10.19], [0.8, 9.72, 1.31], [7.52, 1.62, 6.14], [0.1, 9.41, 7.8], [7.91, 4.4, 5.48], [9.41, 2.37, 4.48], [2.37, 8.31, 7.17], [1.41, 4.23, 7.91], [9.87, 0.46, 5.73], [4.07, 9.08, 5.47], [0.09, 7.78, 6.06], [6.56, 0.78, 2.52], [2.58, 7.5, 4.66], [4.16, 3.14, 1.46], [7.0, 0.84, 8.37], [5.27, 8.79, 0.46], [1.78, 3.65, 1.23], [0.24, 3.75, 3.06], [0.38, 0.53, 9.84], [0.3, 1.7, 1.56], [9.06, 6.11, 9.89], [5.94, 5.71, 5.8], [5.53, 4.73, 8.5], [5.59, 9.92, 6.99], [5.43, 4.96, 0.58], [7.43, 3.17, 7.95], [1.42, 7.38, 1.53], [5.61, 6.97, 1.86], [2.87, 6.26, 8.44], [7.74, 6.01, 1.42], [6.72, 0.25, 0.23], [1.6, 5.7, 3.44], [1.28, 1.84, 6.61], [4.67, 0.89, 1.26], [9.65, 3.27, 6.57], [4.81, 9.4, 2.97], [3.1, 2.42, 8.2], [1.82, 6.01, 6.28], [3.65, 6.86, 0.19], [8.33, 4.36, 3.02], [8.84, 8.39, 4.46], [3.51, 5.36, 2.08], [9.89, 5.52, 6.82], [6.49, 8.62, 5.02], [6.31, 7.54, 7.24], [8.69, 9.89, 9.35], [6.38, 6.7, 9.63], [7.74, 8.2, 0.37], [4.9, 7.1, 4.11], [4.39, 8.13, 8.59], [5.3, 2.08, 7.23], [3.69, 5.08, 4.7], [7.31, 6.54, 3.8], [2.65, 1.55, 0.0], [3.4, 2.69, 5.59], [0.55, 6.93, 8.31], [2.11, 0.19, 8.23], [4.88, 2.41, 3.61], [1.25, 1.57, 4.13], [3.78, 4.52, 7.03], [6.64, 3.03, 1.62], [9.76, 5.88, 4.4], [9.45, 8.03, 2.08], [3.15, 9.54, 0.98], [9.57, 4.03, 8.82], [8.09, 0.22, 4.19], [2.67, 3.34, 3.38], [7.09, 2.6, 4.06], [10.31, 10.11, 3.44], [9.66, 3.96, 0.82], [3.53, 0.66, 4.27], [2.22, 9.41, 3.19]], "Si": [[5.84, 0.43, 4.75], [5.62, 3.54, 5.6], [8.15, 6.8, 5.96], [0.55, 7.87, 3.78], [8.65, 2.1, 2.41], [10.03, 5.82, 2.08], [3.58, 0.67, 6.62], [4.1, 6.87, 6.45], [2.53, 1.2, 2.23], [6.59, 8.98, 8.96], [0.85, 2.79, 9.68], [3.47, 7.63, 2.42]], "W": [[7.14, 8.81, 2.59], [5.72, 4.76, 3.15], [1.07, 5.62, 10.25], [8.09, 9.58, 6.69], [5.54, 2.56, 9.77], [3.34, 4.25, 9.79], [1.19, 3.96, 5.27], [9.51, 1.41, 7.96], [8.43, 2.01, 10.21], [1.57, 9.85, 5.54], [2.0, 8.54, 9.59], [4.43, 0.21, 9.21]]}}, "density": {"method": "The volume that VASP's r²SCAN gave after the learned potential's quench.", "known_error": "Against 31 measured amorphous metals it was 3% high on average, and its root-mean-square error in a change was 9%.", "g_per_cm3": 10.3}}